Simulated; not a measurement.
{"formula": "CuGaTe2", "space_group": "I-42d", "property": "the elastic constants, and the bulk, shear and Young's moduli", "method": {"name": "small strains, starting from the crystal as relaxed in MS2", "program": "VASP 6.6.1", "run_in": "MS2", "as_run": ["VASP strained the relaxed crystal, in MS2."], "in_general": "The cell is strained slightly along each independent direction, its atoms are relaxed, and the elastic constants are read from the stresses, in the ground state's own method and magnetic order. The moduli are Hill's means for a dense polycrystal at 0 K. They say how a perfect crystal gives at first, and nothing of when it yields or breaks. Our DFT code, VASP or ABINIT gives the forces and stresses, and our own scripts fit the constants to them. Outside our DFT code they also relax the atoms, and they correct VASP's stress for its cutoff."}, "notes": ["VASP strained the relaxed crystal, in MS2."], "structure": {"cell": {"a": 5.984, "c": 11.945}, "sites": [["Cu", "4a", 0, 0, 0], ["Ga", "4b", 0, 0, 0.5], ["Te", "8d", 0.2354, 0.25, 0.125]], "relaxed_in": "MS2", "starting_structure": "a calculated one from the Materials Project"}, "values": {"bulk_modulus_in_GPa": 56, "shear_modulus_in_GPa": 28, "Young's_modulus_in_GPa": 71}, "notes_on_the_results": {"notes": ["Elastic constants in GPa (atoms relaxed under strains of about 1%, x along a and y in the plane of a and b): C₁₁ = 79.7, C₁₂ = 44.2, C₁₃ = 44.2, C₃₃ = 80.5, C₄₄ = 36.8, C₆₆ = 37.0.", "A polycrystal, by Hill's mean: bulk modulus 56.1 GPa, shear modulus 27.6 GPa, Young's modulus 71.1 GPa, Poisson's ratio 0.29."]}, "run_times": {"this_calculation": ["The learned potential PET-OMat, finite-difference Hessian to precondition DFT's relaxation, 4 runs (8 atoms): 10 to 11 s each on 4 vCPUs (AMD EPYC), summing to 42 s.", "VASP, MS2 relaxation in a fixed cell for the elastic constants, 4 runs (8 atoms, 245 k-points, 3 steps): 7.0 to 12 min each on 16 vCPUs (AMD EPYC), summing to 37 min.", "Together these used 10 vCPU-hours."]}}